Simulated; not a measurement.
{"title": "HCl breaking the Si–N back bond (to *N) of (*N)₂(*NH)Si(NH₂), on β-Si₃N₄(0001) with 6.0 NH₂ and 6.0 NH per nm²", "sort": "cleavage of a back bond", "process": "chemical etching, by neutral molecules or atoms in a vacuum, with no ions, light or solvent", "equation": "(*N)₂(*NH)Si(NH₂) + HCl(g) → (*N)(*NH)SiCl(NH₂) + *NH", "notation": "A star marks an atom that is bound to the rest of the solid, a dot a dangling bond, and (g) one molecule or atom in the gas.", "surface": "β-Si₃N₄(0001) with 6.0 NH₂ and 6.0 NH per nm².", "molecules": ["HCl, hydrogen chloride"], "series": [{"series": "A molecule breaks one of a surface atom's bonds (the proton's relay: none; the surface: β-Si₃N₄(0001) with 6.0 NH₂ and 6.0 NH per nm²; the site: 1; the bond: to *N (a back bond); the atom's end groups: (NH₂); the atom's bonds to the solid: 3)", "what_changes": "the etchant", "here": "HCl"}, {"series": "A molecule breaks one of a surface atom's bonds (the etchant: HCl; the proton's relay: none; the surface: β-Si₃N₄(0001) with 6.0 NH₂ and 6.0 NH per nm²; the site: 1; the atom's end groups: (NH₂); the atom's bonds to the solid: 3; the kind of bond: one to the solid)", "what_changes": "the bond", "here": "to *N (a back bond)"}, {"series": "A molecule breaks one of a surface atom's bonds (the etchant: HCl; the proton's relay: none; the surface: β-Si₃N₄(0001) with 6.0 NH₂ and 6.0 NH per nm²; the site: 1; the bond: to *N (a back bond); the atom's bonds to the solid: 3)", "what_changes": "the atom's end groups", "here": "(NH₂)"}, {"series": "A molecule breaks one of a surface atom's bonds (the etchant: HCl; the proton's relay: none; the atom's end groups: (NH₂); the atom's bonds to the solid: 3; the kind of bond: one to the solid)", "what_changes": "the surface and its site, and where an atom has unlike bonds the one that breaks", "here": "β-Si₃N₄(0001) with 6.0 NH₂ and 6.0 NH per nm²; site 1; (*N)₂(*NH)Si(NH₂); bond to *N (a back bond)"}], "method": {"slab": "The slab was cut from the bulk crystal, with five atomic planes. Its lowest layers are held at the bulk's places, and their cut bonds are capped with H. Its top was annealed with the learned potential PET-MAD-S 1.6, and r²SCAN+rVV10 then chose among several forms. For this record DFT relaxed all but the 60 held atoms of the slab's 159 (Si₄₅N₆₉H₄₅), in a periodic cell of 13.16 by 13.16 Å at 120° (1.50 nm²) that is 22.5 Å high.", "dft": "Plane-wave PAW DFT, with a cutoff of 510 eV (around which the plane waves fade out), the Γ point alone, Gaussian smearing of 0.01 eV and a dipole correction. Each gas is one molecule in a box, at the same cutoff. Structures were converged on r²SCAN+rVV10's own forces, to 0.03 eV/Å unless a doubt says otherwise, by our optimiser, in which a learned potential only chooses the next point. Each energy is then a single point with a search for lower electronic states, magnetic ones included. The values in HSE06-D3(BJ), rev-vdW-DF2, RPBE and ωB97M-V are such single points on r²SCAN+rVV10's structures, and not those methods' own minima or saddles. RPBE has no dispersion term, so can put a state that dispersion binds, as it does a large adsorbed molecule, far too high.", "search": "Paths were searched with the potential PET-MAD (PET-MAD-S 1.6, learned from r²SCAN without spin), with D3(BJ) added. From 2 choices of reacting atoms it relaxed 240 poses with the bonds half made, tried to climb from 3 of them to saddles, and drove the bonds from 78 other starts, and found 0 paths. A path, or another reaction altogether, may exist. Beside those counts, a second search from 22 new starts, with another learned potential, offered DFT no further path.", "zero_point_terms": "They are harmonic, from the vibrations of 12 atoms at and around the reacting bonds, with all the others held."}, "known_errors": ["Where 17 saddles from the same search were set against experiments, mostly for small molecules on silicon and metals, r²SCAN+rVV10's energy from the gas was off by 0.38 eV on average (70% of their mean size), and too low in 16. Against seven measured activation energies of eliminations from silanes, halodisilanes and germanes in the gas, r²SCAN+rVV10 with zero-point terms was off by 0.18 eV on average (8%), and missed our mark on the changes between like reactions (0.28 eV off, or about 100% of their mean size). On those molecules ωB97M-V (7%) and CCSD(T) (5%) met our marks. The highest step of one atom's removal didn't predict the measured activation energies of eight whole etches of Si and SiO₂, and missed our mark. Three of those, all by halogens or their atoms, had a stage for which no path to a stable product was found, and the other five were off by 0.8 eV on average (about 80%).", "In a random 44 steps with a whole barrier, a harder search from another seed moved that by a mean 0.04 eV (3%), and lowered no highest saddle by over 0.05 eV, but in two it found only a barrier 0.3 or 0.5 eV (5 or 48%) higher. Of eight with a partial or stray path, it lowered one by 1.05 eV (75% of those barriers' mean). Of 11 with no barrier, it gave a saddle in one. ", "Energies are electronic ones, extrapolated to no smearing, with no zero-point, thermal or entropy terms and no spin–orbit coupling. They hold for this slab and coverage, and the slab's size wasn't varied for this case."], "doubts": ["The crystal's own narrow channels run straight through the slab, to its held back."], "reacting_bonds": {"mechanism_searched": "The reacting Si atom gains Cl, and the N atom from which it parts gains H.", "where_the_product's_search_began": "directly", "bonds_to_form": ["Si85–Cl160", "N79–H161"], "bonds_to_break": ["Cl160–H161", "Si85–N79"]}, "outcome": "No path for this step was found, so the barrier is unknown. The search ended thus: “The search with the potential found no path.” The product is the lowest that a separate search with the potential found, relaxed by DFT. That was the first search's, and a lower one was then found.", "values": [{"quantity": "barrier", "definition": "No path was found.", "eV": null}, {"quantity": "reaction energy", "definition": "The energy of the surface after the step less that of the reactants apart. It's negative where the step releases energy.", "eV": {"r²SCAN+rVV10": 0.51, "HSE06-D3(BJ)": 0.58, "rev-vdW-DF2": 0.57, "RPBE": 0.95, "ωB97M-V": 0.57}, "agreement": "The slab's 4 methods with dispersion agree on the sign, and span 0.07 eV, or 14% of r²SCAN+rVV10's value. RPBE, without dispersion, has the same sign as r²SCAN+rVV10.", "zero_point_term_to_add_eV": {"r²SCAN+rVV10": 0.14}}, {"quantity": "reaction energy to the lowest product found", "definition": "The same equation's energy, to the lowest product found, which was built from another halogen's product of this step, and relaxed by DFT. No path to that product was calculated. This case's series take this value. Its route or site: directly. In it N79 is bonded to H161, Si43 and Si67; Si85 is bonded to N133, N99, N94 and Cl160; Cl160 is bonded to Si85; H161 is bonded to N79.", "eV": {"r²SCAN+rVV10": 0.21, "HSE06-D3(BJ)": 0.25, "rev-vdW-DF2": 0.28, "RPBE": 0.66, "ωB97M-V": 0.31}, "agreement": "The slab's 4 methods with dispersion agree on the sign, and span 0.10 eV, or 48% of r²SCAN+rVV10's value. RPBE, without dispersion, has the same sign as r²SCAN+rVV10."}], "states": {"about": "All of these are r²SCAN+rVV10's, unless a key names another method. An atom's number is its place in the cell, and a bonded neighbour is any atom within about 1.3 times the sum of the covalent radii, which at a saddle can be a mere contact. Energies count from the surface before the step, with any arriving gas far away. Stiff vibrations are the harmonic ones above 1300 cm⁻¹, of the atoms around the reacting bonds alone. A slab's gap and edges are those of the whole thin slab at its k-points, surface states and underside included, so they aren't the material's own. Where a molecule has no bound empty level, its LUMO is a state of its box. The dipole is the whole cell's, and is positive where its positive end is on top.", "in_order": [{"state": "the surface before the step", "is": "a minimum", "lengths_Å": {"Si85–N79": 1.73}, "stiff_vibrations_per_cm": [1535, 3418, 3522, 3624], "bonded_neighbours_Å": {"N79": "Si67 1.73, Si85 1.73, Si43 1.73", "Si85": "N99 1.71, N94 1.73, N133 1.73, N79 1.73"}, "bader_charges_e": {"N79": -2.41, "Si85": 3.22}, "gap_eV": {"r²SCAN+rVV10": 3.73, "HSE06-D3(BJ)": 4.21}, "band_edges_from_the_vacuum_eV": {"r²SCAN+rVV10": {"highest_filled": -4.25, "lowest_empty": -0.52}, "HSE06-D3(BJ)": {"highest_filled": -4.84, "lowest_empty": -0.63}}, "dipole_e_Å": 0.76}, {"state": "the arriving gas", "is": "a molecule of HCl", "lengths_Å": {"Cl160–H161": 1.28}, "stiff_vibrations_per_cm": [2972], "bonded_neighbours_Å": {"Cl160": "H161 1.28", "H161": "Cl160 1.28"}, "bader_charges_e": {"Cl160": -0.29, "H161": 0.29}, "homo_lumo_gap_eV": {"r²SCAN+rVV10": 7.77, "HSE06-D3(BJ)": 8.29}}, {"state": "the surface after the step", "is": "a minimum", "energy_eV": 0.51, "lengths_Å": {"Si85–Cl160": 2.1, "N79–H161": 1.01, "Cl160–H161": 3.03, "Si85–N79": 3.27}, "stiff_vibrations_per_cm": [1311, 1561, 3325, 3494, 3533, 3653], "bonded_neighbours_Å": {"N79": "H161 1.01, Si43 1.70, Si67 1.70", "Si85": "N99 1.70, N133 1.70, N94 1.71, Cl160 2.10", "Cl160": "Si85 2.10", "H161": "N79 1.01"}, "bader_charges_e": {"N79": -2.02, "Si85": 3.17, "Cl160": -0.81, "H161": 0.39, "sum over the atoms from the gas": -0.42}, "gap_eV": {"r²SCAN+rVV10": 3.92, "HSE06-D3(BJ)": 4.43}, "band_edges_from_the_vacuum_eV": {"r²SCAN+rVV10": {"highest_filled": -4.54, "lowest_empty": -0.62}, "HSE06-D3(BJ)": {"highest_filled": -5.14, "lowest_empty": -0.71}}, "dipole_e_Å": 0.52}]}, "structures": {"about": "Positions in Å of the reacting groups and the atoms that hold them, with the vacuum along +z. The minima and saddles are r²SCAN+rVV10's. The slab is periodic in its plane, so two bonded atoms may be printed a cell apart.", "the surface before the step": "Si43 1.51 2.21 10.10; Si67 2.67 -0.20 11.56; N79 1.95 1.38 11.56; Si85 1.54 2.21 13.02; N94 2.19 3.80 13.18; N99 -0.16 2.42 12.94; N133 2.10 1.38 14.43", "the surface after the step": "Si43 1.51 2.21 10.08; Si67 2.72 -0.26 11.52; N79 2.07 1.31 11.40; Si85 0.93 2.78 14.08; N94 2.00 3.97 13.47; N99 -0.08 2.04 12.92; N133 -0.17 3.36 15.25; Cl160 2.11 1.35 15.05; H161 2.46 1.93 12.10"}, "run_times": ["search for the lowest product with the learned potential PET-MAD and D3(BJ) (161 atoms): 1,801 s on 16 vCPUs (AMD EPYC).", "search for the step's paths with the learned potential PET-MAD and D3(BJ), 2 runs (161 atoms): 9,392 to 13,031 s each on 16 vCPUs (AMD EPYC).", "starts for a second search with the learned potential PET-MAD and D3(BJ), 2 runs (161 atoms): 320 to 592 s each on 8 vCPUs (AMD EPYC, Intel Xeon).", "searches for saddles and their ends with a learned potential, and not DFT, 2 runs (161 atoms): 40 to 69 s each on one shared H100.", "r²SCAN+rVV10 relaxation, with the learned potential PET-MAD choosing the steps, 3 runs (159 to 161 atoms): 41 to 95 s each on 16 vCPUs (AMD EPYC, AMD EPYC 9755).", "r²SCAN+rVV10 single point, with a search for lower electronic states, 3 runs (159 to 161 atoms): 61 to 95 s each on 16 vCPUs (AMD EPYC, AMD EPYC 9755).", "r²SCAN+rVV10 relaxation of a molecule in the DFT code, with the learned potential PET-MAD choosing the steps (2 atoms): 11 s on 8 vCPUs (AMD EPYC).", "r²SCAN+rVV10 single point of a molecule in the DFT code, with a search for lower electronic states (2 atoms): 14 s on 8 vCPUs (AMD EPYC).", "rev-vdW-DF2 single point, with a search for lower electronic states, 3 runs (159 to 161 atoms): 40 to 69 s each on 16 vCPUs (AMD EPYC, AMD EPYC 9755, Intel Xeon).", "RPBE single point, with a search for lower electronic states, 3 runs (159 to 161 atoms): 21 to 42 s each on 16 vCPUs (AMD EPYC, AMD EPYC 9755).", "HSE06-D3(BJ) single point, with a search for lower electronic states (161 atoms): 13 s on one H100.", "ωB97M-V single point, with a search for lower electronic states (161 atoms): 22 s on one H100.", "rev-vdW-DF2 single point of a molecule in the DFT code, with a search for lower electronic states (2 atoms): 8 s on 8 vCPUs (AMD EPYC).", "RPBE single point of a molecule in the DFT code, with a search for lower electronic states (2 atoms): 5 s on 8 vCPUs (AMD EPYC).", "HSE06-D3(BJ) single point of a molecule in the DFT code, with a search for lower electronic states (2 atoms): 11 s on 8 vCPUs (AMD EPYC).", "ωB97M-V single point of a molecule in the DFT code, with a search for lower electronic states (2 atoms): 29 s on 8 vCPUs (AMD EPYC).", "HSE06-D3(BJ) single point, with a search for lower electronic states, 2 runs (159 to 161 atoms): 11 to 13 s each on one H200.", "ωB97M-V single point, with a search for lower electronic states, 2 runs (159 to 161 atoms): 19 to 27 s each on one H200.", "r²SCAN+rVV10 force constants by finite differences in the DFT code, 2 runs (159 to 161 atoms): 342 to 485 s each on 16 vCPUs (AMD EPYC).", "r²SCAN+rVV10 force constants by finite differences in the DFT code (2 atoms): 21 s on 8 vCPUs (AMD EPYC)."]}